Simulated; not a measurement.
{"series": "TaCp(CO)3* → Ta(CO)3* + (Cp)* (Cp is cyclopentadienyl, C5H5), on the clean faces of conductors", "what_changes": "the face", "about": "These values are gathered from the members' own records, and the series may have further members that aren't given here. A pair of members is compared in the methods that have both. The methods disagree on it if two put it in opposite orders, each by more than any stated margin, and it's otherwise too close to tell if one is within that margin. Signs are counted likewise. A percentage is null where the mean size is within the margin. Agreement between methods doesn't show that they're right.", "quantities": [{"quantity": "the reaction's energy, in eV", "methods_and_checks": ["Plane-wave PAW DFT. rev-vdW-DF2 made the structures and vibrations, from starts that learned potentials proposed, and r²SCAN+rVV10, optB88-vdW and RPBE are single points on those structures. optB88-vdW is close kin to rev-vdW-DF2, so their agreement shows little, and RPBE has no dispersion, so it binds large fragments too weakly. A star marks what is adsorbed. Each fragment is alone in its cell on a clean face, where a film that grows is crowded and rough. Energies are electronic, with no zero-point energy unless they say so. Against 9 binding energies of H, O and small molecules on Ru, Rh and Ir, derived from measurements, the mean absolute error was 0.33 eV (29% of the mean size) in rev-vdW-DF2, 0.49 (43%) in r²SCAN+rVV10, 0.33 (29%) in optB88-vdW and 0.29 (25%) in RPBE. In rev-vdW-DF2, all of them were too strong. RPBE's error is mostly that of NH₃ and two alkanes, which it binds too weakly or not at all. In rev-vdW-DF2, 7 differences between them of over 0.2 eV (0.61 on average) were 25% off, and 100% had the right sign. So rev-vdW-DF2 missed our pass mark (0.2 eV and 25%, with differences under 50% off and 85% right in sign). Trends between faces are barely tested. No measured case had a halogen, a precursor or a large ligand, or was on Mo or a compound. In all 26 whole reactions that were checked against tabulated enthalpies (of metal halides, carbonyls and RuO₄), all four methods put the way from the gaseous precursor to the film too far uphill, by a mean 1.6 to 1.9 eV a molecule (47% to 57% of the mean size). Their spread doesn't show this error, and how it's shared among the steps is unknown."], "members": [{"member": "Al₃Ta(110)", "rev-vdW-DF2": 0.18, "r²SCAN+rVV10": 0.32, "optB88-vdW": 0.18, "RPBE": -0.37}, {"member": "TaSi₂(10-12)", "note": "TaCp(CO)3* moves an atom of the slab by 1.25 Å, so it doesn't simply lie on the face as that was cut.", "rev-vdW-DF2": 0.54, "r²SCAN+rVV10": 0.53, "optB88-vdW": 0.62, "RPBE": 0.03}, {"member": "ε-TaN(10-11)", "rev-vdW-DF2": -0.26, "r²SCAN+rVV10": -0.28, "optB88-vdW": -0.21, "RPBE": -0.13}], "agreement": {"margin": 0.05, "all methods but RPBE": {"on_each_member's_sign": {"agree": 3, "disagree": 0}, "on_each_pair's_order": {"agree": 3, "disagree": 0}}, "all methods": {"on_each_member's_sign": {"agree": 1, "disagree": 1, "too_close_to_tell": 1}, "on_each_pair's_order": {"agree": 2, "disagree": 1}}, "r²SCAN+rVV10 against rev-vdW-DF2": {"on_each_member's_sign": {"agree": 3, "disagree": 0}, "on_each_pair's_order": {"agree": 3, "disagree": 0}, "mean_difference": 0.0367, "mean_absolute_difference_as_percent_of_the_mean_size": 17.3, "mean_absolute_difference_in_changes_between_members_as_percent_of_their_mean_size": 20.0}, "optB88-vdW against rev-vdW-DF2": {"on_each_member's_sign": {"agree": 3, "disagree": 0}, "on_each_pair's_order": {"agree": 3, "disagree": 0}, "mean_difference": 0.0433, "mean_absolute_difference_as_percent_of_the_mean_size": 13.3, "mean_absolute_difference_in_changes_between_members_as_percent_of_their_mean_size": 10.0}, "RPBE against rev-vdW-DF2": {"on_each_member's_sign": {"agree": 1, "disagree": 1, "too_close_to_tell": 1}, "on_each_pair's_order": {"agree": 2, "disagree": 1}, "mean_difference": -0.31, "mean_absolute_difference_as_percent_of_the_mean_size": 121.4, "mean_absolute_difference_in_changes_between_members_as_percent_of_their_mean_size": 85.0}}}, {"quantity": "the barrier, as the rise from the reactants to the highest of them, the top and the products, in eV", "methods_and_checks": ["Plane-wave PAW DFT. rev-vdW-DF2 made the structures and vibrations, from starts that learned potentials proposed, and r²SCAN+rVV10, optB88-vdW and RPBE are single points on those structures. optB88-vdW is close kin to rev-vdW-DF2, so their agreement shows little, and RPBE has no dispersion, so it binds large fragments too weakly. A star marks what is adsorbed. Each fragment is alone in its cell on a clean face, where a film that grows is crowded and rough. Energies are electronic, with no zero-point energy unless they say so. Against 15 barriers of small molecules on Ru, Rh, Ir and NiAl, derived from measurements (three are those of functionals that match molecular beams, one of them RPBE), the mean absolute error was 0.41 eV (46% of the mean size) in rev-vdW-DF2, 0.50 (55%) in r²SCAN+rVV10, 0.35 (39%) in optB88-vdW and 0.16 (18%) in RPBE. On average rev-vdW-DF2 put the 7 from the gas 0.56 eV (77%) too low, the 5 splittings on the surface 0.29 eV (31%) too low and the 3 recombinations 0.28 eV (22%) too high. In rev-vdW-DF2, 29 differences between them of over 0.2 eV (0.87 on average) were 58% off, and 86% had the right sign. So rev-vdW-DF2 missed our pass mark (0.2 eV and 25%, with differences under 50% off and 85% right in sign). RPBE met it. Trends between faces are barely tested. No measured case had a halogen, a precursor or a large ligand, or was on Mo or a silicide. In all 26 whole reactions that were checked against tabulated enthalpies (of metal halides, carbonyls and RuO₄), all four methods put the way from the gaseous precursor to the film too far uphill, by a mean 1.6 to 1.9 eV a molecule (47% to 57% of the mean size). Their spread doesn't show this error, and how it's shared among the steps is unknown."], "members": [{"member": "Al₃Ta(110)", "note": "On the lowest proposed path DFT couldn't converge this step's saddle, so the barrier is only an estimate, which may be too high or too low. ", "rev-vdW-DF2": 1.54, "r²SCAN+rVV10": 1.66, "optB88-vdW": 1.58, "RPBE": 1.53}, {"member": "TaSi₂(10-12)", "note": "In DFT a rough band between a minimum of the reactants and one of the products showed no saddle above both, so the top is the highest minimum on it. TaCp(CO)3* moves an atom of the slab by 1.25 Å, so it doesn't simply lie on the face as that was cut. The top moves an atom of the slab by 1.07 Å, so it doesn't simply lie on the face as that was cut. ", "rev-vdW-DF2": 1.61, "r²SCAN+rVV10": 1.78, "optB88-vdW": 1.49, "RPBE": 1.57}, {"member": "ε-TaN(10-11)", "r²SCAN+rVV10": 0.4, "optB88-vdW": 0.23, "RPBE": 0.13}]}]}